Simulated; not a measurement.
{"formula": "Rb3Sb2Br9", "space_group": "P-3m1", "property": "infrared spectrum", "method": {"name": "r²SCAN+rVV10, from the harmonic vibrations at Γ and the Born charges, with the response to a field in r²SCAN", "program": "dft", "known_error": "In our tests of r²SCAN on 200 measured infrared and Raman lines of 41 crystals, half of the frequencies were within 1.6% and nine in ten within 7%, soft ones worst, but no intensity was compared with a measurement."}, "notes": ["By symmetry, the optical modes are 4A1g + 5Eg, seen in Raman spectra alone; 6A2u + 8Eu, seen in infrared spectra alone; and 2A1u + A2g, seen in neither.", "Only a few kinds of bond are examined in naming a mode's motion, so it may also stretch others.", "The lines are at their harmonic, transverse frequencies, and a negative one is imaginary. Stability away from Γ wasn't calculated. Intensities are areas, averaged over directions and for a mole of the formula as it's written. A relative one has the largest as 100, and is null where symmetry forbids the line. Brackets give the direction of the field that is absorbed. Only the main shares of the kinetic energy are given.", "The values leave out spin–orbit coupling.", "The remaining notes are on the crystal's structure and ground state.", "A real form can lie above another if it is made at high pressure or temperature. DFT can also misrank two forms, as r²SCAN puts rutile above anatase, and hcp Co above bcc.", "The gap of a halide in r²SCAN+rVV10 is typically 25 to 35% too narrow, by our tests.", "With spin–orbit coupling a gap in r²SCAN+rVV10 is usually too narrow, so it needn't be nearer the real one than the gap without."], "caution": "Some of these results are doubtful; see the notes after them.", "structure": {"cell": {"a": 7.736, "c": 9.597}, "sites": [["Rb", "1a", 0, 0, 0], ["Rb", "2d", "1/3", "2/3", 0.3329], ["Sb", "2d", "1/3", "2/3", 0.8072], ["Br", "3e", 0.5, 0, 0], ["Br", "6i", 0.1658, 0.8342, 0.6582]], "relaxed_in": "r²SCAN+rVV10", "starting_structure": "a calculated one from the Materials Project"}, "values": {"infrared_active_lines": 14, "strongest_line_cm-1": 135, "its_intensity_km_per_mol": 874, "total_intensity_km_per_mol": 2484, "highest_polar_longitudinal_frequency_cm-1": 212, "lines": [{"frequency_cm-1": -18, "symmetry": "Eu (⊥ c)", "relative_intensity": 0, "raman_active": false, "kinetic_energy": "Br 98%"}, {"frequency_cm-1": -18, "symmetry": "A1u", "relative_intensity": null, "raman_active": false, "kinetic_energy": "Br 100%"}, {"frequency_cm-1": 11, "symmetry": "Eg", "relative_intensity": null, "raman_active": true, "kinetic_energy": "Br 95%"}, {"frequency_cm-1": 20, "symmetry": "A2g", "relative_intensity": null, "raman_active": false, "kinetic_energy": "Br 100%"}, {"frequency_cm-1": 22, "symmetry": "A2u (∥ c)", "relative_intensity": 0, "raman_active": false, "kinetic_energy": "Rb 90%"}, {"frequency_cm-1": 34, "symmetry": "Eu (⊥ c)", "relative_intensity": 13, "raman_active": false, "kinetic_energy": "Rb 86%"}, {"frequency_cm-1": 35, "symmetry": "Eg", "relative_intensity": null, "raman_active": true, "kinetic_energy": "Rb 98%"}, {"frequency_cm-1": 36, "symmetry": "Eu (⊥ c)", "relative_intensity": 4, "raman_active": false, "kinetic_energy": "Rb 90%"}, {"frequency_cm-1": 36, "symmetry": "A2u (∥ c)", "relative_intensity": 12, "raman_active": false, "kinetic_energy": "Rb 84%, Br 15%"}, {"frequency_cm-1": 37, "symmetry": "A1g", "relative_intensity": null, "raman_active": true, "kinetic_energy": "Rb 97%"}, {"frequency_cm-1": 47, "symmetry": "A1u", "relative_intensity": null, "raman_active": false, "kinetic_energy": "Br 100%"}, {"frequency_cm-1": 48, "symmetry": "Eu (⊥ c)", "relative_intensity": 1, "raman_active": false, "kinetic_energy": "Br 99%"}, {"frequency_cm-1": 69, "symmetry": "A1g", "relative_intensity": null, "raman_active": true, "kinetic_energy": "Br 90%"}, {"frequency_cm-1": 72, "symmetry": "Eu (⊥ c)", "relative_intensity": 0, "raman_active": false, "kinetic_energy": "Br 90%"}, {"frequency_cm-1": 72, "symmetry": "Eg", "relative_intensity": null, "raman_active": true, "kinetic_energy": "Br 94%"}, {"frequency_cm-1": 74, "symmetry": "Eu (⊥ c)", "relative_intensity": 0, "raman_active": false, "kinetic_energy": "Br 91%"}, {"frequency_cm-1": 75, "symmetry": "A2u (∥ c)", "relative_intensity": 0, "raman_active": false, "kinetic_energy": "Br 91%"}, {"frequency_cm-1": 80, "symmetry": "A2u (∥ c)", "relative_intensity": 0, "raman_active": false, "kinetic_energy": "Br 84%, Sb 16%"}, {"frequency_cm-1": 91, "symmetry": "Eg", "relative_intensity": null, "raman_active": true, "kinetic_energy": "Br 60%, Sb 39%"}, {"frequency_cm-1": 110, "symmetry": "A1g", "relative_intensity": null, "raman_active": true, "kinetic_energy": "Br 52%, Sb 47%"}, {"frequency_cm-1": 135, "symmetry": "Eu (⊥ c)", "relative_intensity": 100, "raman_active": false, "kinetic_energy": "Br 73%, Sb 26%", "motion": "stretches Sb–Br"}, {"frequency_cm-1": 157, "symmetry": "A2u (∥ c)", "relative_intensity": 64, "raman_active": false, "kinetic_energy": "Br 57%, Sb 41%", "motion": "stretches Sb–Br"}, {"frequency_cm-1": 178, "symmetry": "Eu (⊥ c)", "relative_intensity": 73, "raman_active": false, "kinetic_energy": "Br 70%, Sb 30%", "motion": "stretches Sb–Br"}, {"frequency_cm-1": 181, "symmetry": "A2u (∥ c)", "relative_intensity": 16, "raman_active": false, "kinetic_energy": "Br 89%", "motion": "stretches Sb–Br"}, {"frequency_cm-1": 183, "symmetry": "Eg", "relative_intensity": null, "raman_active": true, "kinetic_energy": "Sb 51%, Br 49%", "motion": "stretches Sb–Br"}, {"frequency_cm-1": 215, "symmetry": "A1g", "relative_intensity": null, "raman_active": true, "kinetic_energy": "Br 58%, Sb 41%", "motion": "stretches Sb–Br"}]}, "ground_state": {"method": "r²SCAN+rVV10", "program": "dft", "energy_above_hull_meV_per_atom": 14, "magnetic_order": "none"}, "notes_on_the_results": {"notes": ["The Born charges, as means over directions and each element's atoms, are 1.28 for Rb, 4.66 for Sb and −1.46 for Br. A line's dipole needn't follow from the mean Born charges, since their principal values run from 0.87 to 1.49 for Rb and from −3.85 to −0.54 for Br.", "The lowest vibration at Γ, at 18i cm⁻¹, is too near zero to tell whether the crystal would distort.", "The remaining notes are on the crystal's structure and ground state.", "The crystal lies 14 meV per atom above another structure of this formula, one from the Materials Project in space group P2_1/c."]}, "run_times": {"this_property": ["r²SCAN+rVV10 finite-difference Γ-point phonons with their ground state (14 atoms, 36 k-points): 45 s on 16 vCPUs (AMD EPYC).", "r²SCAN DFPT permittivity and Born charges with their ground state (14 atoms, 36 k-points, further k-points of its own for the field's response): 12 s on 16 vCPUs (AMD EPYC).", "Together these used 15 vCPU-minutes."]}}